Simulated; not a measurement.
{"formula": "RbTi2SbO6", "space_group": "C2/c", "property": "orbital make-up of the electronic states", "method": {"name": "r²SCAN, with Löwdin's projections of the states", "program": "our DFT code", "known_error": "In our tests on 61 crystals, our DFT code and VASP agreed within 0.05 eV on a centre and 1 point on a share nine times in ten, but another choice of orbitals often changes a share by 10 to 60% of itself, and typically moves a centre by 0.1 eV, or by 0.3 for an early metal's d and 0.7 for a metal's p."}, "notes": ["Our DFT code projects the states on free atoms' orbitals, made orthogonal by Löwdin's method, and our own script averages over energy, so counts and shares are approximate.", "A shell's centre is the mean energy of the middle 80% of its filled states, over all its element's atoms, and its marks are the means around their 10% and 90% points. Its count includes its share of the bonds, so a formally empty shell has one too.", "What a shell has below the lowest energy that is counted, as in the 2s bands of N, O and F, is left out, so its count can be short.", "Energies are from the valence-band top, and states are counted down to −12 eV, or −17 for Rb 4p and Sb 5s. A shell may have gaps between its marks, so its centre is a mean and needn't be a level. Weight in a distant band can pull a mark far out, and the centre too.", "The shares of the highest filled and the lowest empty state are means over any states that are degenerate with them. Those within 0.3 eV can differ, since a flatter band nearby can outweigh that state.", "The rest of the states lies in shells that aren't named, such as most elements' outer s, or in no orbital, as between the atoms. Most metals' empty p shells aren't projected on, so their neighbours' counts and shares take in part of that weight.", "These states are calculated without spin–orbit coupling, which would split Rb 4p and Sb 5p.", "The remaining notes are on the crystal's structure and ground state.", "In a wide-gap oxide of Ti, V, Nb, Ta, Mo or W, the gap in r²SCAN is typically 0 to 15% below the measured edge of absorption, by our tests."], "values": {"filled_shells": {"Rb 4p": {"electrons_per_atom": 5.9, "centre_eV": -9.08, "lower_mark_eV": -9.4, "upper_mark_eV": -8.7}, "Ti 3d": {"electrons_per_atom": 2.1, "centre_eV": -3.17, "lower_mark_eV": -4.3, "upper_mark_eV": -1.6}, "Sb 5s": {"electrons_per_atom": 1.5, "centre_eV": -5.52, "lower_mark_eV": -7.9, "upper_mark_eV": -0.2}, "Sb 5p": {"electrons_per_atom": 1.5, "centre_eV": -3.38, "lower_mark_eV": -4.4, "upper_mark_eV": -0.2}, "O 2p": {"electrons_per_atom": 4.9, "centre_eV": -2.56, "lower_mark_eV": -4.4, "upper_mark_eV": -1.2}}, "shares_within_0.3_eV_of_the_valence_band_top_percent": {"O 2p": 53, "Sb 5s": 20, "Sb 5p": 14, "Ti 3d": 7, "the rest": 6}, "shares_within_0.3_eV_of_the_conduction_band_bottom_percent": {"Ti 3d": 83, "O 2p": 8, "Sb 5p": 3, "the rest": 5}, "shares_of_the_highest_filled_state_percent": {"O 2p": 55, "Sb 5s": 21, "Sb 5p": 14, "Ti 3d": 5, "the rest": 5}, "shares_of_the_lowest_empty_state_percent": {"Ti 3d": 86, "O 2p": 4, "Sb 5p": 4, "the rest": 6}}, "structure": {"cell": {"a": 11.383, "b": 10.313, "c": 6.174, "beta": 107.46}, "sites": [["Rb", "4e", 0, 0.0974, 0.25], ["Ti", "8f", 0.2402, 0.4021, 0.2182], ["Sb", "4e", 0, 0.6843, 0.25], ["O", "8f", 0.1108, 0.182, 0.6911], ["O", "8f", 0.1142, 0.2989, 0.1037], ["O", "8f", 0.2397, 0.4889, 0.4834]], "relaxed_in": "r²SCAN", "starting_structure": "a calculated one from the Alexandria database"}, "ground_state": {"method": "r²SCAN", "program": "our DFT code", "energy_above_hull_meV_per_atom": 83, "magnetic_order": "none"}, "notes_on_the_results": {"notes": ["The highest energy at which Rb 4p holds most of the states is −8.82 eV, and the next band begins 0.90 eV above that."]}, "run_times": {"this_property": ["Our DFT code, r²SCAN single point with density of states (20 atoms, 80 k-points, 640-point k-mesh for the density of states): 30 s on 16 vCPUs (AMD EPYC)."]}}